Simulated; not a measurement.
{"formula": "Fr3Am(PO4)2", "space_group": "P-3m1", "property": "band gap", "method": {"name": "HSE06, without phonons or spin–orbit coupling", "program": "our DFT code", "known_error": "We have no test on such magnets, and in our tests on four magnetic dioxides of actinides HSE06 missed the measured gap by 0.3 eV on average."}, "notes": ["Whether the gap is direct is judged in the zone of the magnetic cell, which is twice as large as the crystal's primitive cell and folds its bands.", "With americium this gap may depend on the code: in our one test, of its diiodide, VASP's was 0.4 eV narrower than our DFT code's.", "Spin–orbit coupling, which is left out, splits a partly filled f shell, and may change this gap markedly.", "The remaining notes are on the crystal's structure and ground state.", "Nearly all the compounds of Am and Fr from which the hull is built are copies of like elements' compounds, so a missing competing phase is likelier than usual.", "A partly filled 5f shell has several states in r²SCAN, and a calculation can end in one that is up to 0.1 eV per atom above the lowest, with another gap and another ranking of the magnetic orders. In our tests against measurement, r²SCAN bound trivalent americium too weakly, by about 0.8 eV for each Am atom, and tetravalent by 0.4. So it can make americium divalent where it really isn't.", "The ground state's moments on americium are the spins alone, without the orbital moments that spin–orbit coupling brings. In trivalent americium, the usual kind, the orbital moment cancels the spin, so americium may really have no moment.", "r²SCAN puts the filled 5f levels of americium too high and the empty ones too low, so the real gap may be much wider than r²SCAN's, as it was by 1.5 to 2 eV in our tests of three dioxides.", "r²SCAN can choose the wrong magnetic order, or give one to a crystal that really has none."], "caution": "The crystal's structure or ground state is in some doubt; see the notes after the results.", "structure": {"cell": {"a": 5.966, "c": 8.664}, "sites": [["Fr", "1a", 0, 0, 0], ["Fr", "2d", "1/3", "2/3", 0.2344], ["Am", "1b", 0, 0, 0.5], ["P", "2d", "1/3", "2/3", 0.708], ["O", "2d", "1/3", "2/3", 0.884], ["O", "6i", 0.1916, 0.8084, 0.6475]], "relaxed_in": "r²SCAN", "starting_structure": "a guess, made by putting other elements into another crystal's structure, with its cell estimated from like compounds, by learned potentials and a fit to DFT's volumes"}, "values": {"band_gap_eV": 3.54, "gap_type": "direct", "least_direct_gap_eV": 3.54, "band_gap_with_spin_orbit_eV": null}, "ground_state": {"method": "r²SCAN", "program": "our DFT code", "energy_above_hull_meV_per_atom": 0, "band_gap_eV": 0.84, "band_gap_with_spin_orbit_eV": 0.63, "magnetic_order": "antiferromagnetic", "kind_of_order_is_decided_in_this_method": false}, "notes_on_the_results": {"notes": ["HSE06 with spin–orbit coupling isn't set up here for magnets. The change that the coupling makes in r²SCAN would leave a gap of 3.33 eV, but what it does to this partly filled shell there needn't hold in HSE06.", "The remaining notes are on the crystal's structure and ground state.", "The magnetic order is undecided, since the lowest states are too close to rank with confidence.", "The gap depends on the order: in r²SCAN and on the same k-points, another state, with a net moment of 6.0 μB per formula unit, has a gap that is 0.08 eV narrower.", "The ground state's band edges weren't searched for again with spin–orbit coupling, so its gap with that may be too wide."]}, "run_times": {"this_property": ["Our DFT code, HSE06 single point with band energies, 2 runs (28 atoms, 9 k-points, bands at 3 k-points, spin-polarised): 11 min each on 32 vCPUs (Intel Xeon).", "Our DFT code, PBEsol+U single point, 2 runs (28 atoms, 9 k-points, spin-polarised): 16 to 22 s each on 4 vCPUs (Intel Xeon).", "Our DFT code, PBEsol+U search for the lowest filling of the orbitals (28 atoms, 9 k-points, spin-polarised, light settings): 76 s on 4 vCPUs (Intel Xeon).", "Together these used 12 vCPU-hours."]}}